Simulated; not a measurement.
{"formula": "ScUS3", "space_group": "Cmcm", "property": "a calculation that gave no result", "of": {"calculation": "the electrons' response", "settings": {"functional": "hse06"}}, "method": {"name": "the electrons' response in HSE06, for the crystal as relaxed in r²SCAN", "program": "dft"}, "notes": ["The remaining notes are on the crystal's structure and ground state.", "A partly filled 5f shell has several states in r²SCAN, and a calculation can end in one that is up to 0.1 eV per atom above the lowest, with another gap and another ranking of the magnetic orders.", "The ground state's moments on uranium are the spins alone, without the orbital moments that spin–orbit coupling brings. The real moments on uranium, and their order, may be quite different, or they may vanish.", "r²SCAN puts the filled 5f levels of uranium too high and the empty ones too low, so the real gap may be much wider than r²SCAN's.", "The ground state's two gaps alone don't show whether spin–orbit coupling has inverted the bands.", "r²SCAN can choose the wrong magnetic order, or give one to a crystal that really has none."], "structure": {"cell": {"a": 3.76, "b": 12.221, "c": 9.224}, "sites": [["Sc", "4a", 0, 0, 0], ["U", "4c", 0, 0.2526, 0.25], ["S", "4c", 0, 0.9192, 0.25], ["S", "8f", 0, 0.3596, 0.5605]], "relaxed_in": "r²SCAN", "starting_structure": "a calculated one from the Materials Project"}, "ground_state": {"method": "r²SCAN", "program": "dft", "energy_above_hull_meV_per_atom": 0, "magnetic_order": "antiferromagnetic"}, "notes_on_the_results": {"notes": ["The electrons, or their response, did not reach self-consistency."]}, "run_times": {"this_calculation": ["HSE06 single point (20 atoms, 20 k-points, spin-polarised): 8.8 min on 16 vCPUs (AMD EPYC).", "HSE06 DFPT permittivity and Born charges with their ground state, stopped by an error, 2 runs (20 atoms, 20 k-points, spin-polarised): 13 to 14 min each on 32 vCPUs (AMD EPYC).", "Together these used 17 vCPU-hours."]}}